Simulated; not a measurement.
{"formula": "Cu2ZnSiTeSe3", "space_group": "Cm", "property": "surface energy and band edges", "of": {"face": "(1 1 0)", "terminations": ["half a plane of Zn, with Te at 0.68 Å beneath it as cut", "half a plane of Zn, with Se at 0.67 Å beneath it as cut"]}, "method": {"name": "r²SCAN on a slab, with HSE06 for the band edges that are marked so", "program": "dft", "known_error": "In our tests on ten faces, ionisation energies were on average 0.4 eV off in HSE06 and 0.8 in r²SCAN, and up to 1.1 and 1.7 too low (MgO), and seven faces' affinities 0.3 and 0.4 eV off on average, and up to 0.9 and 1.2; the surface energy is untested."}, "notes": ["The cut leaves half of one plane on each side, and a face that ends in a whole plane can have very different values.", "The cut breaks 4.2 Zn–Se (2.48 to 2.51 Å), 2.8 Cu–Se (2.41 Å), 2.8 Cu–Te (2.54 Å) and 1.4 Zn–Te (2.63 Å) bonds per nm², for the two new faces together.", "The slab's two sides differ, so its energy and stress are their means, and any pair of numbers is in the order of the terminations.", "The slab is bare and stoichiometric. A learned potential (PET-OMat) chose its cut and starting positions, from which r²SCAN relaxed it, with its middle held. A reconstruction may have been missed.", "The values leave out spin–orbit coupling.", "The remaining notes are on the crystal's structure and ground state.", "r²SCAN puts Cu's and Ag's filled d levels too high, so such a compound's gap is typically 0.6 to 1.1 eV too narrow, and can close."], "caution": "Some of these results are doubtful; see the notes after them.", "values": {"mean_surface_energy_J_per_m2": 0.41, "ionisation_energy_eV": [4.44, 5.13], "electron_affinity_eV": [3.77, 4.46], "ionisation_energy_hse06_eV": [4.88, 5.64], "electron_affinity_hse06_eV": [3.54, 4.3], "mean_tensile_surface_stress_averaged_over_directions_N_per_m": 0.4, "outer_atoms_move_out_from_slab_middle_A": [{"Zn": -0.81}, {"Zn": -1.71}]}, "structure": {"cell": {"a": 8.013, "b": 7.932, "c": 6.888, "beta": 124.97}, "sites": [["Cu", "4b", 0, 0.2351, 0], ["Zn", "2a", 0.4957, 0, 0.4789], ["Si", "2a", 0.9779, 0, 0.4797], ["Te", "2a", 0.3614, 0, 0.7488], ["Se", "2a", 0.873, 0, 0.7303], ["Se", "4b", 0.3649, 0.264, 0.2343]], "relaxed_in": "r²SCAN", "starting_structure": "a calculated one from the Open Quantum Materials Database", "slab": {"atoms": 64, "thickness_A": 20.2, "surface_cell": {"a": 6.89, "b": 10.55, "gamma": 102.6}}}, "ground_state": {"method": "r²SCAN", "program": "dft", "energy_above_hull_meV_per_atom": 30, "magnetic_order": "none"}, "notes_on_the_results": {"notes": ["Relaxing forms new Cu–Zn bonds of 2.57 Å.", "It moves Zn atoms by up to 2.0 Å, so the values are of a face that has rearranged, and may no longer end as it was cut."]}, "run_times": {"this_property": ["The learned potential PET-OMat, first guess at the structure, which DFT may not use (8 atoms): 9 s on 4 vCPUs (Intel Xeon).", "The learned potential PET-OMat, screening and relaxations of candidate slabs, 4 runs (at most 128 atoms): from 54 s (1 face) to 3.4 min (14 faces) on 16 vCPUs (AMD EPYC), summing to 6.6 min.", "r²SCAN single point, 20 runs: from 21 s (48 atoms, 6 k-points, cell with vacuum) to 4.6 min (64 atoms, 48 k-points, cell with vacuum) on 16 vCPUs, summing to 29 min.", "r²SCAN single point, 2 runs (8 atoms): 14 s (150 k-points) and 27 s (225 k-points) on 4 vCPUs (AMD EPYC).", "r²SCAN relaxation in a fixed cell, 4 runs (12 k-points, cell with vacuum): from 1.7 min (48 atoms, 6 steps) to 3.2 min (64 atoms, 8 steps) on 16 vCPUs (AMD EPYC), summing to 11 min.", "r²SCAN single point with band energies, 2 runs (64 atoms, 15 k-points, bands at 17 k-points, cell with vacuum): 2.9 to 3.0 min each on 16 vCPUs (AMD EPYC).", "r²SCAN single point with band energies, 2 runs (8 atoms, bands at 1 k-point): 9 s (75 k-points) and 15 s (5×5×5 k-mesh) on 4 vCPUs (AMD EPYC).", "HSE06 single point with band energies (8 atoms, 75 k-points, bands at 3 k-points): 43 s on 16 vCPUs (Intel Xeon).", "HSE06 single point, 2 runs (48 atoms, 6 k-points, cell with vacuum): 3.9 to 4.1 min each on 16 vCPUs (AMD EPYC).", "Together these used 16 vCPU-hours.", "These runs were for 5 cuts of its faces together."]}}